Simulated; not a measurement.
{"formula": "Sr2Ni4SnSb3", "space_group": "P-4m2", "property": "Bader charges", "method": {"name": "r²SCAN, with Bader's analysis of the density", "program": "our DFT code", "known_error": "In our tests on over 100 crystals, our DFT code's and VASP's mean charges of an element differed by 0.01 e in the median, and by about 0.3 e at most, in perchlorates, where our DFT code's match a calculation with all the electrons."}, "notes": ["Sites are numbered by element in the order of the structure's list, and are given only where an element's atoms differ by 0.05 e or more.", "A Bader charge is not an oxidation state: in a salt it's usually smaller, and in an alloy it also counts how the atoms share the space.", "Our own script averages the atoms' charges, and gives any maximum of the density on a bond between two like atoms of a non-metal or metalloid to those atoms.", "Electrons between the atoms, as in an electride, count as an atom's unless the density has a maximum there.", "The values leave out spin–orbit coupling."], "structure": {"cell": {"a": 4.464, "c": 10.309}, "sites": [["Sr", "2g", 0, 0.5, 0.2414], ["Ni", "1a", 0, 0, 0], ["Ni", "1b", 0.5, 0.5, 0], ["Ni", "2g", 0, 0.5, 0.6266], ["Sn", "1c", 0.5, 0.5, 0.5], ["Sb", "1d", 0, 0, 0.5], ["Sb", "2g", 0, 0.5, 0.8761]], "relaxed_in": "r²SCAN", "starting_structure": "a calculated one from the Alexandria database"}, "values": {"mean_charges_e": {"Sr": 1.38, "Ni": -0.38, "Sn": 0.03, "Sb": -0.42}, "charges_of_unlike_sites_e": {"Ni1": -0.26, "Ni2": -0.26, "Ni3": -0.5, "Sb1": -0.29, "Sb2": -0.48}, "mean_basin_volumes_Å3": {"Sr": 18.3, "Ni": 16.4, "Sn": 23.2, "Sb": 26.6}}, "ground_state": {"method": "r²SCAN", "program": "our DFT code", "energy_above_hull_meV_per_atom": 23, "magnetic_order": "none"}, "run_times": {"this_property": ["Our DFT code, r²SCAN single point with Bader charges (10 atoms, 432 k-points): 54 s on 4 vCPUs (AMD EPYC)."]}}